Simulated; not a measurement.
{"formula": "KYP4O12", "space_group": "P2_1", "property": "spin–orbit splittings at the band edges", "method": {"name": "r²SCAN with spin–orbit coupling", "program": "dft", "known_error": "In our tests on 11 semiconductors with no atom heavier than tellurium, r²SCAN's split-off energies were typically 5% under the measured ones (in Carrier and Wei, arXiv:cond-mat/0403409), while its gaps are usually too narrow, and its spin splittings have had only one test against measurement (Sakano et al., arXiv:1205.3005)."}, "notes": ["The bands, and so the gap, were made self-consistent with spin–orbit coupling, with no atom moved.", "Coordinates of k are in the reciprocal axes of the conventional cell.", "The remaining notes are on the crystal's structure and ground state.", "The gap in r²SCAN is typically 20 to 30% too narrow, by our tests."], "values": {"r²SCAN_gap_without_the_coupling_eV": 6.25, "r²SCAN_gap_with_the_coupling_eV": 6.25, "valence_top_at": "near k = (0.42, 0, −0.5)", "conduction_bottom_at": "Γ", "valence_spin_splitting_meV": 1, "valence_spin_splitting_coefficient_α_eV_Å": "under 0.05", "conduction_spin_splitting_meV": 0, "conduction_spin_splitting_coefficient_α_eV_Å": "under 0.05"}, "structure": {"cell": {"a": 7.238, "b": 8.316, "c": 7.862, "beta": 91.64}, "sites": [["K", "2a", 0.233, -0.0131, 0.2804], ["Y", "2a", 0.2628, 0.3018, 0.7572], ["P", "2a", 0.0635, 0.9264, 0.905], ["P", "2a", 0.115, 0.5541, 0.401], ["P", "2a", 0.4014, 0.719, 0.9029], ["P", "2a", 0.4973, 0.4526, 0.3802], ["O", "2a", 0.0252, 0.709, 0.3532], ["O", "2a", 0.0355, 0.4136, 0.2793], ["O", "2a", 0.0751, 0.3984, 0.9618], ["O", "2a", 0.1103, 0.4977, 0.58], ["O", "2a", 0.18, 0.0725, 0.9281], ["O", "2a", 0.1889, 0.7692, 0.8913], ["O", "2a", 0.3235, 0.5659, 0.3421], ["O", "2a", 0.3337, 0.0548, 0.6151], ["O", "2a", 0.4137, 0.5563, 0.8265], ["O", "2a", 0.4648, 0.352, 0.5334], ["O", "2a", 0.4752, 0.7479, 0.0791], ["O", "2a", 0.4899, 0.3438, 0.2137]], "relaxed_in": "r²SCAN", "starting_structure": "a measured one from the Crystallography Open Database"}, "ground_state": {"method": "r²SCAN", "program": "dft", "energy_above_hull_meV_per_atom": 0, "magnetic_order": "none"}, "notes_on_the_results": {"notes": ["Without the coupling, neither edge is a threefold level that lies clear of the other bands, so no split-off energy is given.", "Spins at the valence edge: the band's two branches lie 1.4 meV apart. The edge lies 0.072 Å⁻¹ from the zone-boundary point k = (0.5, 0, −0.5), where time reversal makes them meet, and under 1 meV higher than the band there. Near that point they have no splitting that is linear in k, or one with a coefficient under 0.05 eV Å. The fit gives about 0.012, which is too small to be resolved here.", "Spins at the conduction edge: the band's two branches lie within 1 meV of each other. Near Γ they have no splitting that is linear in k, or one with a coefficient under 0.05 eV Å."]}, "run_times": {"this_property": ["r²SCAN+SOC single point with band energies (36 atoms, 24 k-points, with a search for the band edges over many further k-points): 2.9 min on 16 vCPUs (AMD EPYC)."]}}